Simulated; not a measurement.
{"formula": "YAu4In", "space_group": "Cmmm", "property": "plasma frequency and Fermi velocity", "method": {"name": "r²SCAN", "program": "The DFT code and BoltzTraP2 26.3.1", "known_error": "In our tests on 28 metals, its plasma frequencies missed the measured ones by 13% in the median and were mostly too high, most of all in the magnets Fe and FeSn, at 1.7 and 2.6 times the measured."}, "notes": ["BoltzTraP2 interpolated the bands from 2060 irreducible k-points. The sums over the Fermi surface are at 300 K, without spin–orbit coupling. The plasma frequency is Drude's, unscreened. All electrons are taken to have one mean free path λ, which isn't calculated. Correlations that make electrons heavier are left out."], "structure": {"cell": {"a": 5.116, "b": 9.091, "c": 5.098}, "sites": [["Y", "2a", 0, 0, 0], ["Au", "4i", 0, 0.3333, 0], ["Au", "4j", 0, 0.1709, 0.5], ["In", "2c", 0.5, 0, 0.5]], "relaxed_in": "r²SCAN", "starting_structure": "a calculated one from the Alexandria database"}, "values": {"plasma_frequency_eV": 4.93, "rms_fermi_velocity_1e5_m_per_s": 7.17, "resistivity_times_mean_free_path_1e-16_ohm_m2": 15.6, "lowest_plasma_frequency_eV": 4.73, "highest_plasma_frequency_eV": 5.25, "resistivity_times_mean_free_path_along_best_axis_1e-16_ohm_m2": 13.0, "resistivity_times_mean_free_path_along_worst_axis_1e-16_ohm_m2": 18.6}, "ground_state": {"method": "r²SCAN", "program": "dft", "energy_above_hull_meV_per_atom": 33, "magnetic_order": "none"}, "notes_on_the_results": {"notes": ["The plasma frequency is 5.25 eV along b, 4.80 along c and 4.73 along a, with a root mean square of 4.93. On their own k-mesh, these sums have 0.36 states per eV and atom at the Fermi level.", "The resistivity times λ is 13.0 × 10⁻¹⁶ Ω m² along b, 16.4 along c and 18.6 along a, with a harmonic mean of 15.6."]}, "run_times": {"this_property": ["r²SCAN single point with band energies (6 atoms, 448 k-points, bands at 117 k-points): 18 s on 4 vCPUs (AMD EPYC).", "r²SCAN single point with band energies, 7 runs (6 atoms, 448 k-points): from 8 s (bands at 290 k-points) to 14 s (bands at 1,030 k-points) on 16 vCPUs (AMD EPYC), summing to 81 s.", "BoltzTraP2, band interpolation and Boltzmann transport, 4 runs (6 atoms): from 9 s (3 bands, 117 irreducible k-points) to 26 s (4 bands, 2,060 irreducible k-points) on 4 vCPUs (AMD EPYC), summing to 55 s.", "Together these used 26 vCPU-minutes."]}}